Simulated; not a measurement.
{"formula": "HfZr2Sn2", "space_group": "P4/mbm", "property": "relaxed structure and formation energy", "method": {"name": "r²SCAN", "program": "dft", "known_error": "On alloys and other crystals with few anions or none in our tests, it missed measured formation enthalpies by 0.05 eV per atom and volumes by 1.5% on average. Its competing phases and elements may have used any of our builds. Put on one zero, their energies agreed within 0.13 meV per atom in nine of ten, but about one magnetic run in fifty ended in another state."}, "notes": ["A learned potential took the relaxation's first steps, and DFT finished it. No distortion of lower symmetry was looked for, except any that an order of spins or orbitals brings, so the crystal may be unstable against one.", "The values with spin–orbit coupling rest on a further run, with no atom moved. All the others leave it out.", "The hull is built from a list of measured and predicted phases of these elements, in the same method. Most of those were relaxed by a learned potential and then loosely by DFT, which in a few left the potential's cell as it was.", "In our tests the cohesive energies of 22 transition metals missed by 0.4 eV per atom on average, and a compound carries its elements' errors in proportion.", "The states at the Fermi level are averaged over about 0.1 eV.", "The formation energy is relative to hcp Hf, ω-Zr (lower in r²SCAN than its usual form) and grey Sn.", "Our list of phases has no other structure of this formula, so none was compared.", "r²SCAN puts grey tin, the reference for Sn, about 0.1 eV per atom too far below white tin, the metal (against the real difference in Mehl et al., arXiv:2010.07168). So a metal's formation energy can be about 0.1 eV too high for each Sn atom, as our fit to measured intermetallics also finds, with a wide scatter. That changes its energy above the hull only where elemental Sn is a competing phase."], "values": {"formation_energy_eV_per_atom": -0.519, "energy_above_hull_meV_per_atom": 63, "cohesive_energy_eV_per_atom": 5.37, "band_gap_eV": 0.0, "states_at_fermi_level_per_eV_per_atom": 0.7, "unenhanced_sommerfeld_coefficient_mJ_per_K2_per_mol_of_atoms": 1.65, "density_g_per_cm3": 8.81, "volume_Å3_per_atom": 22.55, "magnetic_order": "none", "formation_energy_with_spin_orbit_eV_per_atom": -0.521, "band_gap_with_spin_orbit_eV": 0.0, "states_at_fermi_level_with_spin_orbit_per_eV_per_atom": 0.7, "dimensions_of_bonding": 3, "is_polar": false, "nearest_neighbours_Å": {"Zr–Sn": 2.88, "Hf–Sn": 2.96}, "neighbours": {"Hf": "4 Sn at 2.96 Å and 8 Zr at 3.44 Å", "Zr": "6 Sn (2 at 2.88 and 4 at 3.02 Å), 4 Hf at 3.44 Å and 1 Zr at 3.59 Å", "Sn": "6 Zr (2 at 2.88 and 4 at 3.02 Å), 1 Sn at 2.92 Å and 2 Hf at 2.96 Å"}, "shortest_distances_of_other_pairs_Å": {"Hf–Hf": 3.89}, "lowest_mixture_of_other_formulas": [{"formula": "Hf5Zr5Sn6", "space_group": "Amm2", "share_of_atoms": 0.64, "formation_energy_eV_per_atom": -0.545, "structure_is_from": "Alexandria"}, {"formula": "Zr5Sn4", "space_group": "P6_3/mcm", "share_of_atoms": 0.36, "formation_energy_eV_per_atom": -0.65, "structure_is_from": "the Materials Project"}], "energy_above_that_mixture_meV_per_atom": 63}, "structure": {"cell": {"a": 7.61, "c": 3.893}, "sites": [["Hf", "2a", 0, 0, 0], ["Zr", "4h", 0.1669, 0.6669, 0.5], ["Sn", "4g", 0.3645, 0.8645, 0]], "relaxed_in": "r²SCAN", "before_relaxation": {"source": "a calculated one from the Alexandria database", "space_group": "P4/mbm", "cell": {"a": 7.646, "c": 3.887}, "sites": [["Hf", "2a", 0, 0, 0], ["Zr", "4h", 0.1669, 0.6669, 0.5], ["Sn", "4g", 0.3644, 0.8644, 0]]}}, "notes_on_the_results": {"notes": ["No lower state came from starting with parallel or opposed spins."]}, "run_times": {"relaxation_and_ground_state": ["The learned potential PET-MAD, first guess at the structure, which DFT may not use (10 atoms): 14 s on 4 vCPUs (Intel Xeon).", "r²SCAN single point, 8 runs (10 atoms): from 7 s (160 k-points, light settings) to 26 s (160 k-points, spin-polarised, light settings) on 4 vCPUs, summing to 1.9 min.", "r²SCAN single point, 3 runs (20 atoms, spin-polarised, light settings): from 11 s (96 k-points) to 19 s (80 k-points) on 16 vCPUs (AMD EPYC), summing to 44 s.", "r²SCAN relaxation (10 atoms, 160 k-points, 5 steps): 42 s on 4 vCPUs (Intel Xeon).", "r²SCAN single point with band energies (10 atoms, 192 k-points, bands at 119 k-points): 8 s on 16 vCPUs (AMD EPYC).", "r²SCAN single point with density of states (10 atoms, 108 k-points, 864-point k-mesh for the density of states): 18 s on 4 vCPUs (AMD EPYC).", "r²SCAN+SOC single point with density of states (10 atoms, 108 k-points, 864-point k-mesh for the density of states): 23 s on 16 vCPUs (AMD EPYC).", "Together these used 33 vCPU-minutes."]}}